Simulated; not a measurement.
{"formula": "Ba2AgZn6Ga", "space_group": "C2/m", "property": "Bader charges", "method": {"name": "r²SCAN, with Bader's analysis of the density", "program": "our DFT code", "known_error": "In our tests on over 100 crystals, our DFT code's and VASP's mean charges of an element differed by 0.01 e in the median, and by about 0.3 e at most, in perchlorates, where our DFT code's match a calculation with all the electrons."}, "notes": ["Sites are numbered by element in the order of the structure's list, and are given only where an element's atoms differ by 0.05 e or more.", "A Bader charge is not an oxidation state: in a salt it's usually smaller, and in an alloy it also counts how the atoms share the space.", "Our own script averages the atoms' charges, and gives any maximum of the density on a bond between two like atoms of a non-metal or metalloid to those atoms.", "Electrons between the atoms, as in an electride, count as an atom's unless the density has a maximum there."], "caution": "The crystal's structure or ground state is in some doubt; see the notes after the results.", "structure": {"cell": {"a": 13.337, "b": 5.155, "c": 9.043, "beta": 132.2}, "sites": [["Ba", "4i", 0.25, 0, 0.812], ["Ag", "2a", 0, 0, 0], ["Zn", "4i", 0.2497, 0, 0.4305], ["Zn", "8j", 0.033, 0.2491, 0.288], ["Ga", "2d", 0, 0.5, 0.5]], "relaxed_in": "r²SCAN", "starting_structure": "a calculated one from the Alexandria database"}, "values": {"mean_charges_e": {"Ba": 1.22, "Ag": -0.56, "Zn": -0.24, "Ga": -0.45}, "charges_of_unlike_sites_e": {"Zn1": -0.2, "Zn2": -0.26}, "mean_basin_volumes_Å3": {"Ba": 29.4, "Ag": 27.2, "Zn": 19.8, "Ga": 25.4}}, "ground_state": {"method": "r²SCAN", "program": "our DFT code", "energy_above_hull_meV_per_atom": 88, "magnetic_order": "none"}, "notes_on_the_results": {"notes": ["The remaining notes are on the crystal's structure and ground state.", "The crystal's relaxation moved far from the starting structure."]}, "run_times": {"this_property": ["Our DFT code, r²SCAN single point with Bader charges (10 atoms, 400 k-points): 16 s on 16 vCPUs (AMD EPYC)."]}}